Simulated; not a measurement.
{"formula": "Ba2Rh2Ga3", "space_group": "P2_1/c", "property": "relaxed structure and formation energy", "method": {"name": "r²SCAN", "program": "dft", "known_error": "On alloys and other crystals with few anions or none in our tests, it missed measured formation enthalpies by 0.05 eV per atom and volumes by 1.5% on average. Its competing phases and elements may have used any of our builds. Put on one zero, their energies agreed within 0.13 meV per atom in nine of ten, but about one magnetic run in fifty ended in another state."}, "notes": ["A learned potential took the relaxation's first steps, and DFT finished it. No distortion of lower symmetry was looked for, except any that an order of spins or orbitals brings, so the crystal may be unstable against one.", "The hull is built from a list of measured and predicted phases of these elements, in the same method. Most of those were relaxed by a learned potential and then loosely by DFT, which in a few left the potential's cell as it was.", "In our tests the cohesive energies of 22 transition metals missed by 0.4 eV per atom on average, and a compound carries its elements' errors in proportion.", "The states at the Fermi level are averaged over about 0.1 eV.", "A label such as Ga1 counts that element's sites, in the structure's order.", "The formation energy is relative to bcc Ba, fcc Rh and α-Ga.", "Our list of phases has no other structure of this formula, so none was compared."], "structure": {"cell": {"a": 6.663, "b": 6.554, "c": 8.694, "beta": 108.33}, "sites": [["Ba", "4e", 0.211, 0.0956, 0.3916], ["Rh", "4e", 0.3497, 0.6156, 0.5658], ["Ga", "2a", 0, 0, 0], ["Ga", "4e", 0.392, 0.6431, 0.2913]], "relaxed_in": "r²SCAN", "before_relaxation": {"source": "a calculated one from the Alexandria database", "space_group": "P2_1/c", "cell": {"a": 6.781, "b": 6.467, "c": 8.831, "beta": 107.73}, "sites": [["Ba", "4e", 0.2124, 0.0954, 0.3877], ["Rh", "4e", 0.3482, 0.6177, 0.5633], ["Ga", "2a", 0, 0, 0], ["Ga", "4e", 0.3887, 0.6373, 0.2886]]}}, "values": {"formation_energy_eV_per_atom": -0.623, "energy_above_hull_meV_per_atom": 50, "cohesive_energy_eV_per_atom": 3.98, "band_gap_eV": 0.0, "states_at_fermi_level_per_eV_per_atom": 0.62, "unenhanced_sommerfeld_coefficient_mJ_per_K2_per_mol_of_atoms": 1.47, "density_g_per_cm3": 6.35, "volume_Å3_per_atom": 25.75, "magnetic_order": "none", "dimensions_of_bonding": 3, "is_polar": false, "nearest_neighbours_Å": {"Rh–Ga": 2.34, "Ba–Ga": 3.27}, "neighbours": {"Ba": "8 Ga at 3.27 to 3.97 Å, 4 Rh at 3.41 to 3.73 Å and 2 Ba at 3.92 and 4.05 Å", "Rh": "4 Ga at 2.34 to 2.50 Å, 1 Rh at 3.01 Å and 3 Ba (1 at 3.41, 1 at 3.49 and 1 at 3.53 Å)", "Ga1": "2 Rh at 2.34 Å (180° apart) and 4 Ba (2 at 3.27 and 2 at 3.31 Å)", "Ga2": "3 Rh (1 at 2.46, 1 at 2.47 and 1 at 2.50 Å), 5 Ba at 3.42 to 3.84 Å and 4 Ga (3 at 3.74 and 1 at 3.81 Å)"}, "lowest_mixture_of_other_formulas": [{"formula": "BaRh2Ga2", "space_group": "Fddd", "share_of_atoms": 0.595, "formation_energy_eV_per_atom": -0.747, "structure_is_by_analogy": true}, {"formula": "Ba5Ga6", "space_group": "P6_3/mcm", "share_of_atoms": 0.262, "formation_energy_eV_per_atom": -0.515, "structure_is_from": "the Materials Project"}, {"formula": "BaRhGa", "space_group": "P4/nmm", "share_of_atoms": 0.143, "formation_energy_eV_per_atom": -0.653, "structure_is_from": "OQMD"}], "energy_above_that_mixture_meV_per_atom": 50}, "notes_on_the_results": {"notes": ["No moments survive from a start with parallel spins."]}, "run_times": {"relaxation_and_ground_state": ["The learned potential PET-MAD, first guess at the structure, which DFT may not use (14 atoms): 19 s on 4 vCPUs (AMD EPYC).", "r²SCAN single point, 2 runs (14 atoms): 20 s (96 k-points, light settings) and 22 s (24 k-points, spin-polarised) on 4 vCPUs (AMD EPYC).", "r²SCAN single point, 2 runs (14 atoms): 12 s (96 k-points, spin-polarised, light settings) and 15 s (240 k-points) on 16 vCPUs (AMD EPYC).", "r²SCAN relaxation (14 atoms, 96 k-points, 5 steps): 17 s on 16 vCPUs (AMD EPYC).", "r²SCAN single point with band energies (14 atoms, 120 k-points, bands at 176 k-points): 34 s on 16 vCPUs (AMD EPYC).", "Together these used 25 vCPU-minutes."]}}